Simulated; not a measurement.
{"series": "dissociative adsorption, as the site changes (reaction: Ga(CH₃)₃(g) → Ga(CH₃)₂* + CH₃*; crystal: Si; face: (110); cover of the other sites: H)", "what_changes": "the site", "about": "These values are gathered from the members' own records, and the series may have further members that aren't given here. A pair of members is compared in the methods that have both. The methods disagree on it if two put it in opposite orders, each by more than any stated margin, and it's otherwise too close to tell if one is within that margin. Signs are counted likewise. A percentage is null where the mean size is within the margin. Agreement between methods doesn't show that they're right.", "quantities": [{"quantity": "the adsorption energy, in eV", "methods_and_checks": [{"for": ["at two bonded surface atoms (bare Si and bare Si)"], "about": "Plane-wave PAW DFT on slabs in the DFT code, with no zero-point terms. A learned potential proposed the structures, r²SCAN+rVV10 converged them, and any other method is a single point on those. This sort of step missed our check against measurements. Against 3 measured activation energies of hydrides' and HCl's sticking on Si(001) and Ge(001), with zero-point terms added and the lowest of our mechanisms for each, r²SCAN+rVV10 was off by 0.33 eV on average (98% of their mean size), and too low in each. On the same structures the error was 0.26 eV (77%) in HSE06-D3(BJ), 0.21 eV (62%) in rev-vdW-DF2, 0.19 eV (57%) in RPBE. An apparent activation energy of sticking is only a rough measure of the saddle's energy from the gas. RPBE has no dispersion term, so can put a state that dispersion binds, as it does a large adsorbed molecule, far too high. The methods' agreement is therefore also counted without it. A value “on a cluster” is a hybrid's on the slab, corrected to the named method on a cluster that is cut from it, and so isn't independent of that hybrid's."}, {"for": ["at two top atoms that face each other across a trough (bare Si and bare Si)"], "about": "Plane-wave PAW DFT on slabs in the DFT code, with no zero-point terms. A learned potential proposed the structures, r²SCAN+rVV10 converged them, and any other method is a single point on those. This sort of step missed our check against measurements. Against 3 measured activation energies of hydrides' and HCl's sticking on Si(001) and Ge(001), with zero-point terms added and the lowest of our mechanisms for each, r²SCAN+rVV10 was off by 0.33 eV on average (98% of their mean size), and too low in each. On the same structures the error was 0.26 eV (77%) in HSE06-D3(BJ), 0.21 eV (62%) in rev-vdW-DF2, 0.19 eV (57%) in RPBE. An apparent activation energy of sticking is only a rough measure of the saddle's energy from the gas. RPBE has no dispersion term, so can put a state that dispersion binds, as it does a large adsorbed molecule, far too high. The methods' agreement is therefore also counted without it."}], "members": [{"member": "at two bonded surface atoms (bare Si and bare Si)", "note": "Its own record lists a doubt.", "r²SCAN+rVV10": -0.73, "CCSD(T) on a cluster": -0.7, "HSE06-D3(BJ)": -0.78, "rev-vdW-DF2": -0.66, "RPBE": 0.09, "ωB97M-V on a cluster": -0.71}, {"member": "at two top atoms that face each other across a trough (bare Si and bare Si)", "r²SCAN+rVV10": -0.44, "HSE06-D3(BJ)": -0.55, "rev-vdW-DF2": -0.42, "RPBE": 0.24}], "agreement": {"margin": 0.03, "all methods but CCSD(T) on a cluster and RPBE and ωB97M-V on a cluster": {"on_each_member's_sign": {"agree": 2, "disagree": 0}, "on_each_pair's_order": {"agree": 1, "disagree": 0}}, "all methods": {"on_each_member's_sign": {"agree": 0, "disagree": 2}, "on_each_pair's_order": {"agree": 1, "disagree": 0}}, "HSE06-D3(BJ) against r²SCAN+rVV10": {"on_each_member's_sign": {"agree": 2, "disagree": 0}, "on_each_pair's_order": {"agree": 1, "disagree": 0}, "mean_difference": -0.08, "mean_absolute_difference_as_percent_of_the_mean_size": 13.7, "mean_absolute_difference_in_changes_between_members_as_percent_of_their_mean_size": 20.7}, "rev-vdW-DF2 against r²SCAN+rVV10": {"on_each_member's_sign": {"agree": 2, "disagree": 0}, "on_each_pair's_order": {"agree": 1, "disagree": 0}, "mean_difference": 0.045, "mean_absolute_difference_as_percent_of_the_mean_size": 7.7, "mean_absolute_difference_in_changes_between_members_as_percent_of_their_mean_size": 17.2}, "RPBE against r²SCAN+rVV10": {"on_each_member's_sign": {"agree": 0, "disagree": 2}, "on_each_pair's_order": {"agree": 1, "disagree": 0}, "mean_difference": 0.75, "mean_absolute_difference_as_percent_of_the_mean_size": 128.2, "mean_absolute_difference_in_changes_between_members_as_percent_of_their_mean_size": 48.3}}}, {"quantity": "the reaction energy, in eV", "methods_and_checks": [{"for": ["at two bonded surface atoms (bare Si and bare Si)"], "about": "Plane-wave PAW DFT on slabs in the DFT code, with no zero-point terms. A learned potential proposed the structures, r²SCAN+rVV10 converged them, and any other method is a single point on those. This sort of step missed our check against measurements. Against 3 measured activation energies of hydrides' and HCl's sticking on Si(001) and Ge(001), with zero-point terms added and the lowest of our mechanisms for each, r²SCAN+rVV10 was off by 0.33 eV on average (98% of their mean size), and too low in each. On the same structures the error was 0.26 eV (77%) in HSE06-D3(BJ), 0.21 eV (62%) in rev-vdW-DF2, 0.19 eV (57%) in RPBE. An apparent activation energy of sticking is only a rough measure of the saddle's energy from the gas. RPBE has no dispersion term, so can put a state that dispersion binds, as it does a large adsorbed molecule, far too high. The methods' agreement is therefore also counted without it. A value “on a cluster” is a hybrid's on the slab, corrected to the named method on a cluster that is cut from it, and so isn't independent of that hybrid's."}, {"for": ["at two top atoms that face each other across a trough (bare Si and bare Si)"], "about": "Plane-wave PAW DFT on slabs in the DFT code, with no zero-point terms. A learned potential proposed the structures, r²SCAN+rVV10 converged them, and any other method is a single point on those. This sort of step missed our check against measurements. Against 3 measured activation energies of hydrides' and HCl's sticking on Si(001) and Ge(001), with zero-point terms added and the lowest of our mechanisms for each, r²SCAN+rVV10 was off by 0.33 eV on average (98% of their mean size), and too low in each. On the same structures the error was 0.26 eV (77%) in HSE06-D3(BJ), 0.21 eV (62%) in rev-vdW-DF2, 0.19 eV (57%) in RPBE. An apparent activation energy of sticking is only a rough measure of the saddle's energy from the gas. RPBE has no dispersion term, so can put a state that dispersion binds, as it does a large adsorbed molecule, far too high. The methods' agreement is therefore also counted without it."}], "members": [{"member": "at two bonded surface atoms (bare Si and bare Si)", "note": "Its own record lists a doubt.", "r²SCAN+rVV10": -2.88, "CCSD(T) on a cluster": -2.92, "HSE06-D3(BJ)": -3.0, "rev-vdW-DF2": -2.64, "RPBE": -1.78, "ωB97M-V on a cluster": -2.92}, {"member": "at two top atoms that face each other across a trough (bare Si and bare Si)", "r²SCAN+rVV10": -2.86, "HSE06-D3(BJ)": -3.01, "rev-vdW-DF2": -2.8, "RPBE": -1.88}], "agreement": {"margin": 0.03, "all methods but CCSD(T) on a cluster and RPBE and ωB97M-V on a cluster": {"on_each_member's_sign": {"agree": 2, "disagree": 0}, "on_each_pair's_order": {"agree": 0, "disagree": 0, "too_close_to_tell": 1}}, "all methods": {"on_each_member's_sign": {"agree": 2, "disagree": 0}, "on_each_pair's_order": {"agree": 0, "disagree": 0, "too_close_to_tell": 1}}, "HSE06-D3(BJ) against r²SCAN+rVV10": {"on_each_member's_sign": {"agree": 2, "disagree": 0}, "on_each_pair's_order": {"agree": 0, "disagree": 0, "too_close_to_tell": 1}, "mean_difference": -0.135, "mean_absolute_difference_as_percent_of_the_mean_size": 4.7, "mean_absolute_difference_in_changes_between_members_as_percent_of_their_mean_size": null}, "rev-vdW-DF2 against r²SCAN+rVV10": {"on_each_member's_sign": {"agree": 2, "disagree": 0}, "on_each_pair's_order": {"agree": 0, "disagree": 0, "too_close_to_tell": 1}, "mean_difference": 0.15, "mean_absolute_difference_as_percent_of_the_mean_size": 5.2, "mean_absolute_difference_in_changes_between_members_as_percent_of_their_mean_size": null}, "RPBE against r²SCAN+rVV10": {"on_each_member's_sign": {"agree": 2, "disagree": 0}, "on_each_pair's_order": {"agree": 0, "disagree": 0, "too_close_to_tell": 1}, "mean_difference": 1.04, "mean_absolute_difference_as_percent_of_the_mean_size": 36.2, "mean_absolute_difference_in_changes_between_members_as_percent_of_their_mean_size": null}}}]}